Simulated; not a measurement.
{"formula": "TiRhPt4", "space_group": "C2/m", "property": "relaxed structure and formation energy", "method": {"name": "r²SCAN", "program": "our DFT code", "known_error": "On alloys and other crystals with few anions or none in our tests, it missed measured formation enthalpies by 0.05 eV per atom and volumes by 1.5% on average. Its competing phases and elements may have used any of our builds. Put on one zero, their energies agreed within 0.13 meV per atom in nine of ten, but about one magnetic run in fifty ended in another state."}, "notes": ["A learned potential took the relaxation's first steps, and DFT finished it. No distortion of lower symmetry was looked for, except any that an order of spins or orbitals brings, so the crystal may be unstable against one.", "The values with spin–orbit coupling rest on a further run, with no atom moved. All the others leave it out. In our tests on six compounds, our DFT code and VASP differed by 0.01 eV per atom on average in the coupling's effect on the formation energy.", "The hull is built from a list of measured and predicted phases of these elements, in the same method. Most of those were relaxed by a learned potential and then loosely by DFT, which in a few left the potential's cell as it was.", "In our tests the cohesive energies of 22 transition metals missed by 0.4 eV per atom on average, and a compound carries its elements' errors in proportion.", "The states at the Fermi level are averaged over about 0.1 eV.", "A label such as Pt1 counts that element's sites, in the structure's order.", "The formation energy is relative to ω-Ti (lower in r²SCAN than its usual form), fcc Rh and fcc Pt.", "Our list of phases has no other structure of this formula, so none was compared."], "values": {"formation_energy_eV_per_atom": -0.6, "energy_above_hull_meV_per_atom": 44, "cohesive_energy_eV_per_atom": 6.07, "band_gap_eV": 0.0, "states_at_fermi_level_per_eV_per_atom": 0.78, "unenhanced_sommerfeld_coefficient_mJ_per_K2_per_mol_of_atoms": 1.85, "density_g_per_cm3": 17.29, "volume_Å3_per_atom": 14.91, "magnetic_order": "none", "formation_energy_with_spin_orbit_eV_per_atom": -0.587, "band_gap_with_spin_orbit_eV": 0.0, "states_at_fermi_level_with_spin_orbit_per_eV_per_atom": 0.79, "dimensions_of_bonding": 3, "is_polar": false, "nearest_neighbours_Å": {"Pt–Pt": 2.73, "Rh–Pt": 2.74, "Ti–Pt": 2.74}, "neighbours": {"Ti": "10 Pt (4 at 2.74, 4 at 2.75 and 2 at 2.81 Å) and 2 Rh at 2.75 Å [cuboctahedron]", "Rh": "10 Pt (4 at 2.74, 4 at 2.76 and 2 at 2.80 Å) and 2 Ti at 2.75 Å [cuboctahedron]", "Pt1": "7 Pt at 2.73 to 2.79 Å, 2 Rh at 2.74 Å and 3 Ti (2 at 2.75 and 1 at 2.81 Å) [cuboctahedron]", "Pt2": "7 Pt at 2.74 to 2.79 Å, 2 Ti at 2.74 Å and 3 Rh (2 at 2.76 and 1 at 2.80 Å) [cuboctahedron]"}, "lowest_mixture_of_other_formulas": [{"formula": "Ti2RhPt5", "space_group": "Pbam", "share_of_atoms": 0.485, "formation_energy_eV_per_atom": -0.917, "structure_is_from": "Alexandria"}, {"formula": "TiPt8", "space_group": "I4/mmm", "share_of_atoms": 0.409, "formation_energy_eV_per_atom": -0.487, "structure_is_from": "the Materials Project"}, {"formula": "Rh", "share_of_atoms": 0.106}], "energy_above_that_mixture_meV_per_atom": 44}, "structure": {"cell": {"a": 4.783, "b": 8.348, "c": 4.755, "beta": 109.61}, "sites": [["Ti", "2a", 0, 0, 0], ["Rh", "2d", 0, 0.5, 0.5], ["Pt", "4g", 0, 0.3363, 0], ["Pt", "4h", 0, 0.1643, 0.5]], "relaxed_in": "r²SCAN", "before_relaxation": {"source": "a calculated one from the Alexandria database", "space_group": "C2/m", "cell": {"a": 4.825, "b": 8.4, "c": 4.796, "beta": 109.62}, "sites": [["Ti", "2a", 0, 0, 0], ["Rh", "2d", 0, 0.5, 0.5], ["Pt", "4g", 0, 0.3359, 0], ["Pt", "4h", 0, 0.1643, 0.5]]}}, "notes_on_the_results": {"notes": ["No lower state came from starting with parallel or opposed spins."]}, "run_times": {"relaxation_and_ground_state": ["The learned potential PET-MAD, first guess at the structure, which DFT may not use (6 atoms): 11 s on 4 vCPUs (AMD EPYC).", "Our DFT code, r²SCAN single point, 9 runs (6 atoms): from 5 s (360 k-points, light settings) to 18 s (972 k-points) on 4 vCPUs (AMD EPYC), summing to 1.8 min.", "Our DFT code, r²SCAN single point, 4 runs (12 atoms, spin-polarised, light settings): from 12 s (180 k-points) to 17 s (225 k-points) on 16 vCPUs, summing to 57 s.", "Our DFT code, r²SCAN relaxation, 2 runs (6 atoms): 11 s (8×8×8 k-mesh, 5 steps) and 16 s (972 k-points, 4 steps) on 16 vCPUs (AMD EPYC).", "Our DFT code, r²SCAN single point with band energies (6 atoms, 8×8×8 k-mesh, bands at 654 k-points): 9 s on 16 vCPUs (AMD EPYC).", "Our DFT code, r²SCAN single point with density of states (6 atoms, 6×6×6 k-mesh, 12×12×12 k-mesh for the density of states): 5 s on 16 vCPUs (Intel Xeon).", "Our DFT code, r²SCAN+SOC single point with density of states (6 atoms, 6×6×6 k-mesh, 12×12×12 k-mesh for the density of states): 29 s on 16 vCPUs (Intel Xeon).", "Together these used 42 vCPU-minutes."]}}